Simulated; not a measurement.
{"formula": "Er4NiGa12", "space_group": "Im-3m", "property": "relaxed structure and formation energy", "method": {"name": "r²SCAN", "program": "our DFT code", "known_error": "On compounds of trivalent lanthanides with 4f in the core in our tests, it missed measured volumes by 1.5% and five formation enthalpies by 0.1 eV per atom on average. Its competing phases and elements may have used one too. Put on one zero, their energies agreed within 0.13 meV per atom in nine of ten, but about one magnetic run in fifty ended in another state."}, "notes": ["A learned potential took the relaxation's first steps, and DFT finished it. No distortion of lower symmetry was looked for, except any that an order of spins or orbitals brings, so the crystal may be unstable against one.", "The hull is built from a list of measured and predicted phases of these elements, in the same method. Most of those were relaxed by a learned potential and then loosely by DFT, which in a few left the potential's cell as it was.", "The states at the Fermi level are averaged over about 0.1 eV.", "A label such as Ga1 counts that element's sites, in the structure's order.", "Our list of phases has no other structure of this formula, so none was compared.", "Er is calculated as trivalent, with its 4f electrons held in the core, so their moment and levels are left out. Its PAW file is pslibrary's, regenerated with an added f projector that was set by agreement with VASP.", "Holding 4f in the core leaves false steps in formation energy from one lanthanide to the next. The energy above the hull mostly cancels these steps. A frozen 4f shell overstates the lanthanides' contraction."], "structure": {"cell": {"a": 8.453}, "sites": [["Er", "8c", 0.25, 0.25, 0.25], ["Ni", "2a", 0, 0, 0], ["Ga", "12d", 0.25, 0, 0.5], ["Ga", "12e", 0.2877, 0, 0]], "relaxed_in": "r²SCAN", "before_relaxation": {"source": "a calculated one from the Materials Project", "space_group": "Im-3m", "cell": {"a": 8.448}, "sites": [["Er", "8c", 0.25, 0.25, 0.25], ["Ni", "2a", 0, 0, 0], ["Ga", "12d", 0.25, 0, 0.5], ["Ga", "12e", 0.2878, 0, 0]]}}, "values": {"formation_energy_eV_per_atom": -0.593, "energy_above_hull_meV_per_atom": 3, "band_gap_eV": 0.0, "states_at_fermi_level_per_eV_per_atom": 0.16, "unenhanced_sommerfeld_coefficient_mJ_per_K2_per_mol_of_atoms": 0.39, "density_g_per_cm3": 8.6, "volume_Å3_per_atom": 17.76, "magnetic_order_without_4f_moments": "none", "dimensions_of_bonding": 3, "is_polar": false, "nearest_neighbours_Å": {"Ni–Ga": 2.43, "Ga–Ga": 2.77, "Er–Ga": 2.99}, "neighbours": {"Er": "12 Ga (6 at 2.99 and 6 at 3.01 Å) [cuboctahedron]", "Ni": "6 Ga at 2.43 Å [octahedron]", "Ga1": "8 Ga (4 at 2.77 and 4 at 2.99 Å) and 4 Er at 2.99 Å [cuboctahedron]", "Ga2": "1 Ni at 2.43 Å, 4 Ga at 2.77 Å and 4 Er at 3.01 Å"}, "shortest_distances_of_other_pairs_Å": {"Er–Ni": 3.66}, "lowest_mixture_of_other_formulas": [{"formula": "ErGa3", "space_group": "P6_3/mmc", "share_of_atoms": 0.392, "formation_energy_eV_per_atom": -0.559, "structure_is_from": "the Materials Project"}, {"formula": "ErGa2", "space_group": "P6/mmm", "share_of_atoms": 0.353, "formation_energy_eV_per_atom": -0.731, "structure_is_from": "the Materials Project"}, {"formula": "ErNi3Ga9", "space_group": "R32", "share_of_atoms": 0.255, "formation_energy_eV_per_atom": -0.466, "structure_is_by_analogy": true}], "energy_above_that_mixture_meV_per_atom": 3}, "notes_on_the_results": {"notes": ["The formation energy is relative to hcp Er (taken without spin, though weak 5d moments would lower that metal by about 20 meV per atom in r²SCAN with 4f frozen), ferromagnetic fcc Ni and α-Ga.", "The ErGa₃ in the mixture lies 14 meV per atom below a measured form, which is in space group Pm-3m (COD 1525486).", "The relaxed crystal is itself among the listed phases, one from the Materials Project, and the Materials Project or the COD lists a sample in its space group.", "No moments survive from a start with parallel spins.", "Its electrons could fill whole bands, but these overlap the next by at least 0.74 eV."]}, "run_times": {"relaxation_and_ground_state": ["The learned potential PET-OMat, first guess at the structure, which DFT may not use (17 atoms): 9 s on 4 vCPUs (AMD EPYC).", "Our DFT code, r²SCAN single point, 4 runs (17 atoms): from 8 s (5×5×5 k-mesh, light settings) to 17 s (5×5×5 k-mesh, spin-polarised, light settings) on 4 vCPUs (AMD EPYC), summing to 51 s.", "Our DFT code, r²SCAN relaxation (17 atoms, 5×5×5 k-mesh, 5 steps): 10 s on 16 vCPUs (AMD EPYC).", "Our DFT code, r²SCAN single point with band energies (17 atoms, 6×6×6 k-mesh, bands at 47 k-points): 13 s on 16 vCPUs (AMD EPYC).", "Together these used 10 vCPU-minutes."]}}